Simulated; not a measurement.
{"formula": "Ti2Ni2IrCuAl2", "space_group": "P-4m2", "property": "electric field gradients and quadrupole couplings", "method": {"name": "r²SCAN", "program": "our DFT code", "known_error": "In our tests on 74 crystals, none a known magnet or with a U, 83 quadrupole couplings lay typically 10% from the measured ones, but small ones can be far off, and in four salts with nearly degenerate d orbitals Fe's Mössbauer splittings were mostly 1.6 to 3 times too large."}, "notes": ["The gradients are for atoms at rest. Vzz is the tensor's principal value of largest size. A coupling is the size of eQVzz/h, for the isotope's tabulated quadrupole moment Q (Stone, IAEA, INDC(NDS)-0833, 2021). A site's number counts its element's sites in the structure's order. The gradients are calculated with harder PAW data than usual, which can change the gradients at elements other than Ir by about a tenth.", "Spin–orbit coupling is left out, which can move the gradients at and beside Ir. In our tests it moved some heavy elements' by next to nothing, and Bi's in Bi₂Se₃ by over half."], "caution": "Some of these results are doubtful; see the notes after them.", "structure": {"cell": {"a": 4.195, "c": 6.016}, "sites": [["Ti", "2g", 0, 0.5, 0.2532], ["Ni", "1a", 0, 0, 0], ["Ni", "1c", 0.5, 0.5, 0.5], ["Ir", "1b", 0.5, 0.5, 0], ["Cu", "1d", 0, 0, 0.5], ["Al", "2g", 0, 0.5, 0.7436]], "relaxed_in": "r²SCAN", "starting_structure": "a calculated one from the Open Quantum Materials Database"}, "values": {"sites": {"Ti": {"Vzz_1e21_V_per_m2": 2.17, "asymmetry": 0.93, "isotope": "49Ti", "quadrupole_coupling_size_MHz": 13.0, "highest_NQR_line_MHz": 2.52}, "Ni1": {"Vzz_1e21_V_per_m2": -1.51, "asymmetry": 0.02, "isotope": "61Ni", "quadrupole_coupling_size_MHz": 5.9, "highest_NQR_line_MHz": 2.95}, "Ni2": {"Vzz_1e21_V_per_m2": 0.65, "asymmetry": 0.19, "isotope": "61Ni", "quadrupole_coupling_size_MHz": 2.53, "highest_NQR_line_MHz": 1.27}, "Cu": {"Vzz_1e21_V_per_m2": -0.16, "asymmetry": 0.09, "isotope": "63Cu", "quadrupole_coupling_size_MHz": 0.835, "highest_NQR_line_MHz": 0.418}, "Al": {"Vzz_1e21_V_per_m2": 0.7, "asymmetry": 0.93, "isotope": "27Al", "quadrupole_coupling_size_MHz": 2.47, "highest_NQR_line_MHz": 0.66}}}, "ground_state": {"method": "r²SCAN", "program": "our DFT code", "energy_above_hull_meV_per_atom": 27, "magnetic_order": "antiferromagnetic", "kind_of_order_is_decided_in_this_method": false}, "notes_on_the_results": {"notes": ["At Ir, a coarser mesh of k-points changes the gradient by 21%.", "By Löwdin's projections, Ir's d orbitals hold 8.09 electrons, and dxy + dx²−y² − (dxz + dyz)/2 − dz² is −0.03, with z along the axis of Vzz. These counts move charge from anions to cations, so they compare only between sites with like neighbours, and to about 0.03 electron. A positive imbalance makes Vzz more positive, but uneven p orbitals, which aren't counted, often outweigh it.", "The gradient at Ni1, Ni2 and Ir is less sure than the known error says. In our repeats of gradients over 0.3 × 10²¹ V/m² that passed our other checks, our DFT code's and VASP's sizes differed by over a quarter at 17 of 48 sites of Ni and 12 of 44 of Ir, against 4% of all others.", "At Ti, Ni1, Ni2, Cu and Al, a coarser mesh of k-points may change the gradient by up to a quarter, or by 0.04 × 10²¹ V/m² where it is small.", "The gradients are those of the magnetic state, whose order, uneven filling of the orbitals or slight distortion can give a site a gradient or an asymmetry that the structure's symmetry forbids. Where it makes a site's atoms differ, the largest is given. Vzz runs from +0.46 to +1.05 at Ir. An NQR line leaves out the hyperfine field of that order, which would split it.", "Where the asymmetry is near 1, Vzz's sign and axis say little.", "The remaining notes are on the crystal's structure and ground state.", "The magnetic order is undecided, since the lowest states are too close to rank with confidence. DFT often gives a metal weak moments that the real one lacks, so this one's may not be real.", "In its magnetic order, a distortion shifts atoms by up to 0.01 Å, which is averaged out in the structure that is given."]}, "run_times": {"this_property": ["Our DFT code, r²SCAN single point with electric field gradients, 2 runs (32 atoms, spin-polarised, 800 eV cutoff): 8.4 min (120 k-points) and 12 min (240 k-points) on 16 vCPUs.", "Our DFT code, r²SCAN single point (32 atoms, 256 k-points, spin-polarised): 3.8 min on 16 vCPUs (AMD EPYC).", "Together these used 6.4 vCPU-hours."]}}